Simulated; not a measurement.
{"formula": "C6H11I3N2", "space_group": "P-1", "property": "refractive index and optical absorption", "method": {"name": "r²SCAN+rVV10 by independent particles, moved to HSE06's gap, without excitons, local fields, phonons or spin–orbit coupling", "program": "dft", "known_error": "In our tests on three crystals of molecules or rare-gas atoms the refractive index was 6 to 9% too high, partly because their relaxed cells are denser than the measured ones."}, "notes": ["Local fields, which are strong in a molecule or a molecular ion, would lower the index most along its bonds, and can halve the birefringence. If p, d or f levels of I form a band edge, spin–orbit coupling mixes them, which can brighten a weak or forbidden transition, though not one that parity forbids, and can shrink the spread between polarisations.", "The onsets rest on HSE06's gap, which is too narrow in such crystals, and leave out excitons, which lower a real edge and so take back much of that error, or reverse it. In our two tests, that gap lay 0.3 and 0.4 eV above the measured edge of absorption.", "Coordinates of k are in the reciprocal axes of the conventional cell.", "The remaining notes are on the crystal's structure and ground state.", "With spin–orbit coupling a gap in r²SCAN+rVV10 is usually too narrow, so it needn't be nearer the real one than the gap without."], "caution": "Some of these results are doubtful; see the notes after them.", "values": {"refractive_index_at_long_wavelengths": 2.18, "electronic_permittivity": 4.77, "refractive_index_at_589_nm": 2.78, "refractive_index_at_589_nm_by_polarisation": {"at 31° from a": 1.7, "at 33° from c": 1.81, "at 5° from b": 4.13}, "birefringence_at_long_wavelengths": 1.223, "birefringence_at_589_nm": 2.431, "abbe_number": null, "onset_of_direct_absorption_at_1_per_μm_eV": 2.33, "onset_above_band_gap_eV": 0.05, "onset_of_direct_absorption_at_10_per_μm_eV": 2.42, "direct_absorption_at_589_nm_per_μm": 0, "efficiency_of_an_ideal_solar_cell_0.5_μm_thick_by_direct_absorption_percent": 15.7}, "structure": {"cell": {"a": 7.649, "b": 9.564, "c": 9.685, "alpha": 117.01, "beta": 92.5, "gamma": 107.04}, "sites": [["C", "2i", 0.14, 0.189, 0.1635], ["C", "2i", 0.1742, 0.8412, 0.2093], ["C", "2i", 0.177, 0.6204, 0.2774], ["C", "2i", 0.2125, 0.3735, 0.284], ["C", "2i", 0.2524, 0.5836, 0.0496], ["C", "2i", 0.2604, 0.4527, 0.0681], ["H", "2i", 0.0002, 0.1515, 0.0974], ["H", "2i", 0.0268, 0.8163, 0.1716], ["H", "2i", 0.1367, 0.6734, 0.39], ["H", "2i", 0.1311, 0.1194, 0.2278], ["H", "2i", 0.1255, 0.4021, 0.3719], ["H", "2i", 0.2204, 0.9326, 0.3349], ["H", "2i", 0.2332, 0.1554, 0.0817], ["H", "2i", 0.2583, 0.8894, 0.1421], ["H", "2i", 0.2796, 0.6128, 0.9558], ["H", "2i", 0.2983, 0.3468, 0.9933], ["H", "2i", 0.3558, 0.4137, 0.3458], ["N", "2i", 0.201, 0.6867, 0.1815], ["N", "2i", 0.2114, 0.4775, 0.2101], ["I", "2i", 0.2788, 0.2926, 0.6282], ["I", "2i", 0.302, 0.0243, 0.6904], ["I", "2i", 0.3262, 0.7435, 0.734]], "relaxed_in": "r²SCAN+rVV10", "starting_structure": "a measured one from the Crystallography Open Database"}, "ground_state": {"method": "r²SCAN+rVV10", "program": "dft", "energy_above_hull_meV_per_atom": 172, "magnetic_order": "none"}, "notes_on_the_results": {"notes": ["Every transition is moved up by 0.55 eV, which makes the least direct gap 2.29 eV, as in HSE06. That is also its band gap, to within 0.02 eV.", "The transition across r²SCAN+rVV10's least direct gap, at the zone-boundary point k = (0.5, −0.5, 0.5), is weak: its Kane energy 2|p|²/m is 0.10 eV, as a mean over polarisations. That is summed over the 2 transitions within about 0.03 eV of the lowest. The first transition at that point whose mean Kane energy is 1 eV or more lies 0.18 eV higher.", "Some polarisation reaches 1 per μm at 2.31 eV, and at 4.51 eV all of them do, a spread of 2.20 eV. The first polarisation lies at 3° from b and the last at 52° from a, 76° apart.", "Up to 9 eV, the mean ε₂, smoothed by 0.1 eV, has 6 peaks, of which the lowest in energy and the most prominent are 13 at 2.6 eV, 1.1 at 4.6 eV, 2.7 at 7.0 eV and 3.9 at 7.8 eV.", "The mean index rises by 1.2122 from 656 to 486 nm, for an Abbe number of 1.5, which doesn't count, since the crystal absorbs at or near those wavelengths.", "Sunlight (AM1.5G) offers 9.3 mA/cm² above the band gap of 2.28 eV, of which a film 500 nm thick on a mirror, with no reflection at its front, absorbs 8.7. With only the radiative loss of a perfect absorber with that gap, a film's efficiency would be 15.7%.", "Spin–orbit coupling, which is left out, narrows the least direct gap by 0.20 eV, and may move the onsets by as much. The absorption at 589 nm could then be much stronger.", "The remaining notes are on the crystal's structure and ground state.", "In our tests on crystals of molecules, so narrow a gap in r²SCAN+rVV10 was typically 25 to 40% narrower than HSE06's, which may itself be too narrow."]}, "run_times": {"this_property": ["HSE06 single point with band energies (44 atoms, 3×3×3 k-mesh, bands at 8 k-points): 43 s on 32 vCPUs (Intel Xeon).", "r²SCAN+rVV10 single point with independent-particle optics (44 atoms, 36 k-points, 224 bands, k·p interpolation between the k-points): 52 s on 16 vCPUs (Intel Xeon).", "r²SCAN+rVV10 single point with independent-particle optics (44 atoms, 36 k-points, 1 k-point for the optics, 62 empty bands): 26 s on 16 vCPUs (Intel Xeon).", "Together these used 44 vCPU-minutes."]}}